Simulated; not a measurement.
{"formula": "CaZr2TeO8", "space_group": "Cmmm", "property": "band gap under pressure", "method": {"name": "r²SCAN, from cells of slightly less and more volume with the shape and atoms relaxed, at 0 K", "program": "dft", "known_error": "In our tests of r²SCAN on nine mostly stiff crystals without moments, the gap's dE/d ln V was on average 1.0 eV from the measured one and its dE/dP 7 meV per GPa, though a soft crystal's error per GPa can be many times that."}, "notes": ["The slopes leave out spin–orbit coupling, which can change them.", "The remaining notes are on the crystal's structure and ground state.", "The gap in r²SCAN is typically 20 to 30% too narrow, by our tests."], "structure": {"cell": {"a": 6.759, "b": 6.889, "c": 6.605}, "sites": [["Ca", "2a", 0, 0, 0], ["Zr", "4l", 0, 0.5, 0.2442], ["Te", "2d", 0, 0, 0.5], ["O", "4i", 0, 0.3204, 0], ["O", "4j", 0, 0.285, 0.5], ["O", "8o", 0.195, 0, 0.2894]], "relaxed_in": "r²SCAN", "starting_structure": "a calculated one from the Alexandria database"}, "values": {"gap_slope_with_pressure_meV_per_GPa": 43.8, "gap_slope_with_log_volume_eV": -7.89, "least_direct_gap_slope_with_log_volume_eV": -7.07, "hydrostatic_bulk_modulus_GPa": 180}, "ground_state": {"method": "r²SCAN", "program": "dft", "energy_above_hull_meV_per_atom": 63, "band_gap_eV": 2.84, "band_gap_with_spin_orbit_eV": 2.85, "magnetic_order": "none"}, "notes_on_the_results": {"notes": ["With 2% less and more volume (steps of 0.02 in ln V), and the shape and atoms relaxed, the pressure changes by +3.76 and −3.44 GPa, which is a bulk modulus of 180 GPa. Each 1% of volume changes a by 0.33%, b by 0.42% and c by 0.25%.", "The r²SCAN gap changes by +160 meV when squeezed and by −156 meV when stretched, so dE/d ln V is −7.89 eV and dE/dP is 43.8 meV per GPa.", "The least direct gap changes by +140 meV when squeezed and by −142 meV when stretched, so its dE/d ln V is −7.07 eV and its dE/dP is 39.3 meV per GPa."]}, "run_times": {"this_property": ["r²SCAN relaxation in a fixed cell, 6 runs (12 atoms, 256 k-points): from 7 s (3 steps) to 13 s (5 steps) on 16 vCPUs (AMD EPYC), summing to 63 s.", "r²SCAN single point with band energies, 3 runs (12 atoms, 72 k-points, bands at 42 k-points): 7 to 9 s each on 4 vCPUs (AMD EPYC), summing to 24 s.", "Together these used 18 vCPU-minutes."]}}